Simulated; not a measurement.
{"formula": "Sc3SiN", "space_group": "Cmcm", "property": "relaxed structure and formation energy", "method": {"name": "r²SCAN", "program": "dft", "known_error": "On compounds other than oxides and halides in our tests, it missed measured formation enthalpies by 0.06 eV per atom and volumes by 1.6% on average. Its competing phases and elements may have used any of our builds. Put on one zero, their energies agreed within 0.13 meV per atom in nine of ten, but about one magnetic run in fifty ended in another state."}, "notes": ["A learned potential took the relaxation's first steps, and DFT finished it. No distortion of lower symmetry was looked for, except any that an order of spins or orbitals brings, so the crystal may be unstable against one.", "In our tests the cohesive energies of 22 transition metals missed by 0.4 eV per atom on average, and a compound carries its elements' errors in proportion.", "The states at the Fermi level are averaged over about 0.1 eV.", "A label such as Sc1 counts that element's sites, in the structure's order.", "The formation energy is relative to hcp Sc (ferromagnetic in r²SCAN, unlike the real metal; the moments lower that metal by about 40 meV per Sc atom), diamond Si and N₂ molecules.", "Our list of phases has no other structure of this formula, so none was compared."], "structure": {"cell": {"a": 3.324, "b": 11.378, "c": 8.66}, "sites": [["Sc", "4c", 0, 0.0486, 0.25], ["Sc", "8f", 0, 0.3734, 0.0462], ["Si", "4c", 0, 0.7448, 0.25], ["N", "4a", 0, 0, 0]], "relaxed_in": "r²SCAN", "before_relaxation": {"source": "a calculated one from the Alexandria database", "space_group": "Cmcm", "cell": {"a": 3.341, "b": 11.38, "c": 8.705}, "sites": [["Sc", "4c", 0, 0.0473, 0.25], ["Sc", "8f", 0, 0.3734, 0.0453], ["Si", "4c", 0, 0.7457, 0.25], ["N", "4a", 0, 0, 0]]}}, "values": {"formation_energy_eV_per_atom": -1.243, "energy_above_hull_meV_per_atom": 69, "cohesive_energy_eV_per_atom": 5.55, "band_gap_eV": 0.0, "states_at_fermi_level_per_eV_per_atom": 0.56, "unenhanced_sommerfeld_coefficient_mJ_per_K2_per_mol_of_atoms": 1.31, "density_g_per_cm3": 3.59, "volume_Å3_per_atom": 16.38, "magnetic_order": "antiferromagnetic", "kind_of_order_is_decided_in_this_method": true, "net_moment_μB_per_formula_unit": 0.0, "dimensions_of_bonding": 3, "is_polar": false, "nearest_neighbours_Å": {"Sc–N": 2.23, "Sc–Si": 2.78}, "neighbours": {"Sc1": "2 N at 2.23 Å (151° apart), 3 Si (2 at 2.78 and 1 at 3.46 Å) and 10 Sc (4 at 3.14, 4 at 3.18 and 2 at 3.32 Å)", "Sc2": "2 N at 2.24 Å (96° apart), 3 Si (2 at 2.83 and 1 at 2.90 Å) and 10 Sc at 2.99 to 3.53 Å", "Si": "9 Sc (8 at 2.78 to 2.90 and 1 at 3.46 Å) and 2 Si at 3.32 Å", "N": "6 Sc (2 at 2.23 and 4 at 2.24 Å) [NSc₆ octahedron, angles 84 to 96°]"}, "lowest_mixture_of_other_formulas": [{"formula": "Sc5Si3", "space_group": "P6_3/mcm", "share_of_atoms": 0.533, "formation_energy_eV_per_atom": -0.81, "structure_is_from": "the Materials Project"}, {"formula": "Sc6N5", "space_group": "C2/m", "share_of_atoms": 0.44, "formation_energy_eV_per_atom": -2.002, "structure_is_from": "Alexandria"}, {"formula": "Sc", "share_of_atoms": 0.027}], "energy_above_that_mixture_meV_per_atom": 69}, "notes_on_the_results": {"notes": ["The hull is built from a list of measured and predicted phases of these elements, in the same method. Most of those were relaxed by a learned potential and then loosely by DFT, which in a few left the potential's cell as it was. Unlike the crystal, the competing phases and elements weren't searched for opposed orders of spins that no one atom holds, which could lower some of them.", "Each spin is spread over several atoms or lies between them. The spin density's absolute value adds up to 0.85 μB per formula unit, and the moments within atomic spheres, without their signs, to 0.28. The state that counts as parallel spins has a net moment of 0.40 μB per formula unit. DFT often gives a metal weak moments that the real one lacks, so this one's may not be real."]}, "run_times": {"relaxation_and_ground_state": ["The learned potential PET-MAD, first guess at the structure, which DFT may not use (10 atoms): 12 s on 4 vCPUs (AMD EPYC).", "r²SCAN single point, 24 runs: from 11 s (10 atoms, 180 k-points, light settings) to 14 min (20 atoms, 320 k-points, spin-polarised) on 4 vCPUs, summing to 41 min.", "r²SCAN single point, 4 runs (spin-polarised): from 16 s (20 atoms, 96 k-points, light settings) to 23 s (10 atoms, 600 k-points) on 16 vCPUs (AMD EPYC), summing to 78 s.", "r²SCAN relaxation, 7 runs: from 11 s (10 atoms, 288 k-points, 5 steps) to 97 s (20 atoms, 144 k-points, spin-polarised, 5 steps) on 16 vCPUs, summing to 5.1 min.", "r²SCAN single point with band energies (20 atoms, 320 k-points, bands at 180 k-points, spin-polarised): 2.8 min on 16 vCPUs (Intel Xeon).", "Together these used 5.2 vCPU-hours."]}}